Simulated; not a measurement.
{"formula": "Sc3IrO", "space_group": "Cmcm", "property": "optical response and colour of a metal", "method": {"name": "r²SCAN", "program": "dft", "known_error": "In our tests on 21 metals, its reflectance near 633 nm missed the measured one by 4 percentage points in the median, but by 19 to 28 in copper, TiN and AuAl₂, and in an earlier test by 38 in VN."}, "notes": ["The spectrum is that of independent particles, without local fields or spin–orbit coupling. The free electrons' damping isn't calculated, but taken as 0.1 eV. The transitions between bands are smeared by 0.1 eV, and their lifetimes, which would smooth peaks and dips, are left out.", "A reflectance is a flat surface's at normal incidence, and the colour is that of its mirror reflection in daylight. They and ε are means over polarisations. The film is free-standing and has that mean ε, and the sunlight is AM1.5G. The sphere is far smaller than the wavelength, and a value for a range is a mean over photon energy. The dip is the lowest clear local minimum from 390 to 750 nm, and its place is only rough.", "The lowest plasmon is taken as the first energy at which ε₁ rises through zero with an ε₂ under 2, or under 5 if that zero is sharp. The strongest peak of energy loss can lie far higher. Over 8 eV ε₁ often grazes zero, so the plasmon can be many eV wide, and another zero could have counted. Its energy hasn't been tested against measurement."], "caution": "The crystal's structure or ground state is in some doubt; see the notes after the results.", "values": {"unscreened_plasma_energy_of_free_electrons_eV": 2.38, "least_unscreened_plasma_energy_over_polarisations_eV": 1.88, "polarisation_of_plasmon_and_onset": "along c", "lowest_plasmon_eV": 8.66, "interband_onset_eV": null, "reflectance_percent": {"450 nm": 35, "550 nm": 45, "633 nm": 48, "650 nm": 49}, "permittivity_at_633_nm": {"ε1": -0.74, "ε2": 13}, "dip_in_reflectance": {"wavelength_nm": 460, "reflectance_percent": 34}, "interband_ε2": {"0.5 eV": 56, "0.75 eV": 35, "1 eV": 23, "1.25 eV": 22, "1.5 eV": 23, "2 eV": 13, "3 eV": 10, "5 eV": 8.4}, "plasmonic_quality_−ε1/ε2_at_633_nm": 0.06, "colour_CIELAB": {"L*": 72, "a*": 2, "b*": 10, "C*": 10}, "sunlight_absorbed_by_an_opaque_piece_percent": 50, "daylight_through_a_10_nm_film_percent": 38, "width_of_hyperbolic_range_eV": 0.0, "absorption_of_a_small_sphere_in_water_um2_per_um3": {"400 to 700 nm": 19, "700 to 1350 nm": 6.3}, "mean_interband_ε2_from_800_to_2500_nm": 29}, "structure": {"cell": {"a": 3.294, "b": 11.535, "c": 8.476}, "sites": [["Sc", "4c", 0, 0.0531, 0.25], ["Sc", "8f", 0, 0.3665, 0.0598], ["Ir", "4c", 0, 0.74, 0.25], ["O", "4a", 0, 0, 0]], "relaxed_in": "r²SCAN", "starting_structure": "a calculated one from the Alexandria database"}, "ground_state": {"method": "r²SCAN", "program": "dft", "energy_above_hull_meV_per_atom": 40, "magnetic_order": "none"}, "notes_on_the_results": {"notes": ["The free electrons' plasma energy is 2.38 eV (2.5 along a, 1.9 along b and 2.7 along c). The plasmon is given for light polarised along c, where the crystal conducts best. That polarisation's ε₁ first rises through zero at 1.11 eV, but with an ε₂ of 23 that is too damped to count as a plasmon. The lowest zero that is sharp, or has little loss, is the plasmon at 8.66 eV.", "Up to 8 eV, the mean ε₂ of the transitions between bands has a local peak of 12 at 4.3 eV. For light polarised along c, the ε₂ of the transitions between bands is already over 1 at 0.3 eV, the lowest energy that is looked at, so no onset is given. A clear window, in which it stays under 1 just above the plasmon, is looked for only where the plasmon lies under 5 eV.", "At 633 nm, by axis, ε is −6.6 + 15i along a, 4.4 + 12i along b and −0.02 + 12i along c. Depending on the polarisation, it reflects 59% along a, 40% along b and 45% along c, a contrast of 20 points by the unrounded values.", "Between 0.5 and 5 eV, a small sphere of it in water absorbs with its most prominent peak at 2.48 eV, where its cross-section for each volume is 23 μm² per μm³ and ε is 0.04 + 8.2i for the polarisation that absorbs most. By 5 eV that cross-section has risen further, to 58. The sphere's plasmon needs ε₁ near −3.5 and a small ε₂.", "From 1.29 eV to 2.58 eV, ε₁ is negative for one polarisation and positive for another, and that is the widest of several such stretches. But to count as hyperbolic it has to be larger in size than ε₂ in both, and no such range is 0.05 eV wide. Within that stretch it comes nearest at 1.96 eV, where ε is −6.5 + 15i along a, 4.4 + 12i along b and −0.01 + 12i along c.", "The remaining notes are on the crystal's structure and ground state.", "Another structure of this formula, one built by analogy with a form of Sc₃AuO, in space group R-3c, lies 21 meV per atom below the crystal."]}, "run_times": {"this_property": ["r²SCAN single point with independent-particle optics (10 atoms, 432 k-points, 89 empty bands): 18 min on 16 vCPUs (AMD EPYC)."]}}